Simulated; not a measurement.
{"series": "Ions by the loss of F from WH₃₋ₙFₙ, in the gas", "what_changes": "the number of H ligands that F replaces, n", "about": "These values are gathered from the members' own records, and the series may have further members that aren't given here. A pair of members is compared in the methods that have both. The methods disagree on it if two put it in opposite orders, each by more than any stated margin, and it's otherwise too close to tell if one is within that margin. Signs are counted likewise. A percentage is null where the mean size is within the margin. Agreement between methods doesn't show that they're right.", "quantities": [{"quantity": "the threshold at 0 K of dissociative attachment, with the electron on what is lost, in eV", "methods_and_checks": ["A threshold is the least energy that an electron has to bring for the parts at rest, with no barrier or resonance calculated, and a negative one means that the step gives out energy. Single points in PySCF, in a triple-zeta basis with diffuse functions (quadruple zeta for CCSD(T)), on ωB97X-D3(BJ) structures, with a shared spin–orbit shift and, unless the value is vertical, zero-point energy. A member may never have been made. Each ion has the lowest form that any start reached. Other isomers weren't searched for, and may lie lower. Thresholds of attachment aren't checked against measurements."], "members": [{"member": "e⁻ + WH2F → WH2 + F⁻", "ωB97M-V": 2.53, "PBE0-D3(BJ)": 2.45, "r²SCAN-D4": 2.57, "B2GP-PLYP-D3(BJ)": 2.5, "CCSD(T)": 2.44}, {"member": "e⁻ + WHF2 → WHF + F⁻", "note": "The doublet of WHF2 lies too close to its quartet to be sure of its spin.", "ωB97M-V": 2.55, "PBE0-D3(BJ)": 2.53, "r²SCAN-D4": 2.62, "B2GP-PLYP-D3(BJ)": 2.55, "CCSD(T)": 2.5}, {"member": "e⁻ + WF3 → WF2 + F⁻", "note": "The methods disagree on the spin of WF2: the singlet is lower in r²SCAN-D4, by up to 0.13 eV. The relaxed WF2 is taken as the triplet in every method. The methods disagree on the spin of WF2: the quintet is lower in r²SCAN-D4, by up to 0.09 eV. The relaxed WF2 is taken as the triplet in every method. Its own record has more doubts.", "ωB97M-V": 1.77, "PBE0-D3(BJ)": 2.2, "r²SCAN-D4": 2.46, "B2GP-PLYP-D3(BJ)": 1.86, "CCSD(T)": 1.87}], "agreement": {"margin": 0.05, "all methods": {"on_each_member's_sign": {"agree": 3, "disagree": 0}, "on_each_pair's_order": {"agree": 2, "disagree": 0, "too_close_to_tell": 1}}, "PBE0-D3(BJ) against ωB97M-V": {"on_each_member's_sign": {"agree": 3, "disagree": 0}, "on_each_pair's_order": {"agree": 2, "disagree": 0, "too_close_to_tell": 1}, "mean_difference": 0.11, "mean_absolute_difference_as_percent_of_the_mean_size": 7.7, "mean_absolute_difference_in_changes_between_members_as_percent_of_their_mean_size": 65.4}, "r²SCAN-D4 against ωB97M-V": {"on_each_member's_sign": {"agree": 3, "disagree": 0}, "on_each_pair's_order": {"agree": 2, "disagree": 0, "too_close_to_tell": 1}, "mean_difference": 0.267, "mean_absolute_difference_as_percent_of_the_mean_size": 11.7, "mean_absolute_difference_in_changes_between_members_as_percent_of_their_mean_size": 83.3}, "B2GP-PLYP-D3(BJ) against ωB97M-V": {"on_each_member's_sign": {"agree": 3, "disagree": 0}, "on_each_pair's_order": {"agree": 2, "disagree": 0, "too_close_to_tell": 1}, "mean_difference": 0.02, "mean_absolute_difference_as_percent_of_the_mean_size": 1.8, "mean_absolute_difference_in_changes_between_members_as_percent_of_their_mean_size": 15.4}, "CCSD(T) against ωB97M-V": {"on_each_member's_sign": {"agree": 3, "disagree": 0}, "on_each_pair's_order": {"agree": 2, "disagree": 0, "too_close_to_tell": 1}, "mean_difference": -0.0133, "mean_absolute_difference_as_percent_of_the_mean_size": 3.5, "mean_absolute_difference_in_changes_between_members_as_percent_of_their_mean_size": 24.4}}}, {"quantity": "the threshold at 0 K of dissociative ionisation, in eV", "methods_and_checks": ["A threshold is the least energy that an electron has to bring for the parts at rest, with no barrier or resonance calculated, and a negative one means that the step gives out energy. Single points in PySCF, in a triple-zeta basis with diffuse functions (quadruple zeta for CCSD(T)), on ωB97X-D3(BJ) structures, with a shared spin–orbit shift and, unless the value is vertical, zero-point energy. A member may never have been made. Each ion has the lowest form that any start reached. Other isomers weren't searched for, and may lie lower. The check that follows covers only the members that are marked as within it. On 16 measured thresholds of dissociative ionisation (of halomethanes, three hydrides and three carbonyls), ωB97M-V is off by a mean of 0.25 eV (2.1%), which passes the limit of 3% that was set beforehand, as do its trends."], "members": [{"member": "e⁻ + WH2F → WH2⁺ (rearranged) + F + 2 e⁻", "note": "WH2⁺ has 1 new H–H contact at a bonding distance (0.80 Å). So this value isn't comparable with an intact ion's.", "ωB97M-V": 14.18, "PBE0-D3(BJ)": 14.01, "r²SCAN-D4": 14.28, "B2GP-PLYP-D3(BJ)": 14.12, "CCSD(T)": 13.98}, {"member": "e⁻ + WHF2 → WHF⁺ + F + 2 e⁻", "note": "The doublet of WHF2 lies too close to its quartet to be sure of its spin.", "ωB97M-V": 14.15, "PBE0-D3(BJ)": 14.1, "r²SCAN-D4": 14.23, "B2GP-PLYP-D3(BJ)": 14.15, "CCSD(T)": 14.14}, {"member": "e⁻ + WF3 → WF2⁺ + F + 2 e⁻", "note": "The doublet of WF3 lies too close to its quartet to be sure of its spin.", "ωB97M-V": 13.86, "PBE0-D3(BJ)": 13.78, "r²SCAN-D4": 13.87, "B2GP-PLYP-D3(BJ)": 13.79, "CCSD(T)": 13.75}], "agreement": {"margin": 0.05, "all methods": {"on_each_member's_sign": {"agree": 3, "disagree": 0}, "on_each_pair's_order": {"agree": 2, "disagree": 0, "too_close_to_tell": 1}}, "PBE0-D3(BJ) against ωB97M-V": {"on_each_member's_sign": {"agree": 3, "disagree": 0}, "on_each_pair's_order": {"agree": 2, "disagree": 0, "too_close_to_tell": 1}, "mean_difference": -0.1, "mean_absolute_difference_as_percent_of_the_mean_size": 0.7, "mean_absolute_difference_in_changes_between_members_as_percent_of_their_mean_size": 37.5}, "r²SCAN-D4 against ωB97M-V": {"on_each_member's_sign": {"agree": 3, "disagree": 0}, "on_each_pair's_order": {"agree": 2, "disagree": 0, "too_close_to_tell": 1}, "mean_difference": 0.0633, "mean_absolute_difference_as_percent_of_the_mean_size": 0.5, "mean_absolute_difference_in_changes_between_members_as_percent_of_their_mean_size": 28.1}, "B2GP-PLYP-D3(BJ) against ωB97M-V": {"on_each_member's_sign": {"agree": 3, "disagree": 0}, "on_each_pair's_order": {"agree": 2, "disagree": 0, "too_close_to_tell": 1}, "mean_difference": -0.0433, "mean_absolute_difference_as_percent_of_the_mean_size": 0.3, "mean_absolute_difference_in_changes_between_members_as_percent_of_their_mean_size": 21.9}, "CCSD(T) against ωB97M-V": {"on_each_member's_sign": {"agree": 3, "disagree": 0}, "on_each_pair's_order": {"agree": 2, "disagree": 0, "too_close_to_tell": 1}, "mean_difference": -0.107, "mean_absolute_difference_as_percent_of_the_mean_size": 0.8, "mean_absolute_difference_in_changes_between_members_as_percent_of_their_mean_size": 59.4}}}, {"quantity": "the threshold at 0 K of dissociative attachment, with the electron on what remains, in eV", "methods_and_checks": ["A threshold is the least energy that an electron has to bring for the parts at rest, with no barrier or resonance calculated, and a negative one means that the step gives out energy. Single points in PySCF, in a triple-zeta basis with diffuse functions (quadruple zeta for CCSD(T)), on ωB97X-D3(BJ) structures, with a shared spin–orbit shift and, unless the value is vertical, zero-point energy. A member may never have been made. Each ion has the lowest form that any start reached. Other isomers weren't searched for, and may lie lower. Thresholds of attachment aren't checked against measurements."], "members": [{"member": "e⁻ + WH2F → WH2⁻ + F", "ωB97M-V": 5.13, "PBE0-D3(BJ)": 4.92, "r²SCAN-D4": 5.14, "B2GP-PLYP-D3(BJ)": 5.22, "CCSD(T)": 4.99}, {"member": "e⁻ + WHF2 → WHF⁻ + F", "note": "The methods disagree on the spin of WHF⁻: the sextet is lower in PBE0-D3(BJ) and r²SCAN-D4, by up to 0.13 eV. The relaxed WHF⁻ is taken as the quartet in every method. The doublet of WHF2 lies too close to its quartet to be sure of its spin.", "ωB97M-V": 4.64, "PBE0-D3(BJ)": 4.75, "r²SCAN-D4": 4.97, "B2GP-PLYP-D3(BJ)": 4.78, "CCSD(T)": 4.59}, {"member": "e⁻ + WF3 → WF2⁻ + F", "note": "The methods disagree on the spin of WF2⁻: the doublet is lower in r²SCAN-D4, by up to 0.04 eV. The relaxed WF2⁻ is taken as the quartet in every method. The doublet of WF3 lies too close to its quartet to be sure of its spin.", "ωB97M-V": 4.16, "PBE0-D3(BJ)": 4.36, "r²SCAN-D4": 4.67, "B2GP-PLYP-D3(BJ)": 4.26, "CCSD(T)": 4.14}], "agreement": {"margin": 0.05, "all methods": {"on_each_member's_sign": {"agree": 3, "disagree": 0}, "on_each_pair's_order": {"agree": 3, "disagree": 0}}, "PBE0-D3(BJ) against ωB97M-V": {"on_each_member's_sign": {"agree": 3, "disagree": 0}, "on_each_pair's_order": {"agree": 3, "disagree": 0}, "mean_difference": 0.0333, "mean_absolute_difference_as_percent_of_the_mean_size": 3.7, "mean_absolute_difference_in_changes_between_members_as_percent_of_their_mean_size": 42.3}, "r²SCAN-D4 against ωB97M-V": {"on_each_member's_sign": {"agree": 3, "disagree": 0}, "on_each_pair's_order": {"agree": 3, "disagree": 0}, "mean_difference": 0.283, "mean_absolute_difference_as_percent_of_the_mean_size": 6.1, "mean_absolute_difference_in_changes_between_members_as_percent_of_their_mean_size": 51.5}, "B2GP-PLYP-D3(BJ) against ωB97M-V": {"on_each_member's_sign": {"agree": 3, "disagree": 0}, "on_each_pair's_order": {"agree": 3, "disagree": 0}, "mean_difference": 0.11, "mean_absolute_difference_as_percent_of_the_mean_size": 2.4, "mean_absolute_difference_in_changes_between_members_as_percent_of_their_mean_size": 5.2}, "CCSD(T) against ωB97M-V": {"on_each_member's_sign": {"agree": 3, "disagree": 0}, "on_each_pair's_order": {"agree": 3, "disagree": 0}, "mean_difference": -0.07, "mean_absolute_difference_as_percent_of_the_mean_size": 1.5, "mean_absolute_difference_in_changes_between_members_as_percent_of_their_mean_size": 12.4}}}]}